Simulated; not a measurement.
{"formula": "Cs3TlV2Cl9", "space_group": "C2/m", "property": "orbital make-up of the electronic states", "method": {"name": "r²SCAN+U+rVV10 (U = 1 eV on V), with Löwdin's projections of the states", "program": "our DFT code", "known_error": "In our tests on eleven compounds of Cr to Ni, VASP's U, which acts on other orbitals than our DFT code's, gave the d states 1 to 9 points more of the valence edge, in one made the lowest empty state another band's, and moved the d states' centre up by up to 0.4 eV and the anion's p down by up to 0.6 in the five where those were compared, while another choice of orbitals often changes a share by 10 to 60% of itself."}, "notes": ["Our DFT code projects the states on free atoms' orbitals, made orthogonal by Löwdin's method, and our own script averages over energy, so counts and shares are approximate.", "A shell's centre is the mean energy of the middle 80% of its filled states, over all its element's atoms, and its marks are the means around their 10% and 90% points. Its count includes its share of the bonds, so a formally empty shell has one too.", "Energies are from the valence-band top, and states are counted down to −17 eV. A shell may have gaps between its marks, so its centre is a mean and needn't be a level. Weight in a distant band can pull a mark far out, and the centre too.", "The U lowers the filled states of the shell that it acts on and raises the empty ones, so these figures depend on its size.", "The shares of the highest filled and the lowest empty state are means over any states that are degenerate with them. Those within 0.3 eV can differ, since a flatter band nearby can outweigh that state.", "The rest of the states lies in shells that aren't named, such as most elements' outer s, or in no orbital, as between the atoms. Most metals' empty p shells aren't projected on, so their neighbours' counts and shares take in part of that weight.", "The empty d shell of Cs isn't projected on, so the other atoms' shares take in part of that weight.", "These states are calculated without spin–orbit coupling, which would split Cs 5p and Tl 6p.", "The remaining notes are on the crystal's structure and ground state.", "In our tests on five chlorides and bromides, the gap in r²SCAN with a U was up to 1.5 eV too narrow.", "r²SCAN+U+rVV10 can choose the wrong magnetic order, or give one to a crystal that really has none.", "With a U, an order of the d orbitals can distort a crystal far more than it really does."], "caution": "The crystal's structure or ground state is in some doubt; see the notes after the results.", "structure": {"cell": {"a": 12.593, "b": 7.352, "c": 9.339, "beta": 90.4}, "sites": [["Cs", "2a", 0, 0, 0], ["Cs", "4i", 0.3321, 0, 0.3369], ["Tl", "2c", 0, 0, 0.5], ["V", "4i", 0.3355, 0, 0.852], ["Cl", "2b", 0, 0.5, 0], ["Cl", "4e", 0.25, 0.25, 0], ["Cl", "4i", 0.1813, 0, 0.7044], ["Cl", "8j", 0.0889, 0.2703, 0.297]], "relaxed_in": "r²SCAN+U+rVV10 (U = 1 eV on V)", "starting_structure": "a calculated one from the Alexandria database"}, "values": {"filled_shells": {"Cs 5p": {"electrons_per_atom": 6.0, "centre_eV": -7.74, "lower_mark_eV": -7.9, "upper_mark_eV": -7.3}, "Tl 6s": {"electrons_per_atom": 1.9, "centre_eV": -3.76, "lower_mark_eV": -6.1, "upper_mark_eV": -1.3}, "Tl 6p": {"electrons_per_atom": 0.9, "centre_eV": null, "lower_mark_eV": null, "upper_mark_eV": -2.7}, "V 3d": {"electrons_per_atom": 3.5, "centre_eV": -1.82, "lower_mark_eV": -4.8, "upper_mark_eV": -0.2}, "Cl 3p": {"electrons_per_atom": 5.6, "centre_eV": -3.11, "lower_mark_eV": -4.7, "upper_mark_eV": -2.0}}, "shares_within_0.3_eV_of_the_valence_band_top_percent": {"V 3d": 85, "Cl 3p": 13, "the rest": 2}, "shares_within_0.3_eV_of_the_conduction_band_bottom_percent": {"V 3d": 84, "Cl 3p": 15, "the rest": 1}, "shares_of_the_highest_filled_state_percent": {"V 3d": 84, "Cl 3p": 14, "the rest": 1}, "shares_of_the_lowest_empty_state_percent": {"V 3d": 84, "Cl 3p": 14, "Tl 6p": 1, "the rest": 2}}, "ground_state": {"method": "r²SCAN+U+rVV10", "program": "our DFT code", "energy_above_hull_meV_per_atom": 49, "magnetic_order": "antiferromagnetic"}, "notes_on_the_results": {"notes": ["Part of Tl 6p lies far down, among the s bands, which pull its lower mark down to −15.3 eV, and can pull its centre too, which comes out at −7.00 eV, so neither is given as a value.", "The highest energy at which Cs 5p holds most of the states is −7.42 eV, and the next band begins 1.05 eV above that.", "The remaining notes are on the crystal's structure and ground state.", "The crystal's relaxation began in space group P-3m1 with 15 atoms in the primitive cell, and didn't keep that symmetry.", "The electrons with a U may settle in several states, and this is the lowest that a search found in this cell."]}, "run_times": {"this_property": ["Our DFT code, r²SCAN+U+rVV10 single point with density of states (30 atoms, 5×5×5 k-mesh, 9×9×9 k-mesh for the density of states, spin-polarised): 8.3 min on 16 vCPUs (Intel Xeon)."]}}